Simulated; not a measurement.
{"formula": "Sr2ZnSn2OS6", "space_group": "P-42_1m", "property": "relaxed structure and ground state", "method": {"name": "rVV10", "program": "VASP 6.6.1", "in_general": "The crystal is relaxed with density functional theory in VASP, a plane-wave PAW code, using rVV10, a nonlocal van der Waals functional, with spin. DFT starts from a learned potential's guess (PET-MAD or PET-OMat) where that lies near the starting structure, and from the starting structure too where the guess goes far. A few collinear magnetic orders are tried wherever a moment survives, and the relaxation keeps the starting symmetry unless such an order lowers it. All this is at 0 K, for perfectly ordered crystals, without zero-point energy, spin–orbit coupling or a Hubbard U. VASP gives the energies, forces and stresses, and our own optimiser moves the atoms and the cell, with the stress corrected for the finite cutoff."}, "values": {"volume_Å3_per_atom": 25.31, "density_g_per_cm3": 3.75, "formation_energy_eV_per_atom": -1.292, "band_gap_eV": 1.66, "least_direct_gap_eV": 1.69, "magnetic_order": "none"}, "structure": {"cell": {"a": 9.753, "c": 6.386}, "sites": [["Sr", "4e", 0.1558, 0.6558, 0.4898], ["Zn", "2a", 0, 0, 0], ["Sn", "4e", 0.3655, 0.8655, 0.9299], ["O", "2c", 0, 0.5, 0.2174], ["S", "4e", 0.3655, 0.8655, 0.3007], ["S", "8f", 0.0638, 0.1615, 0.2553]], "relaxed_in": "rVV10", "starting_structure": "a measured one from the Crystallography Open Database", "before_relaxation": {"space_group": "P-42_1m", "cell": {"a": 9.664, "c": 6.33}, "sites": [["Sr", "4e", 0.1571, 0.6571, 0.4916], ["Zn", "2a", 0, 0, 0], ["Sn", "4e", 0.3664, 0.8664, 0.9294], ["O", "2c", 0, 0.5, 0.2106], ["S", "4e", 0.366, 0.866, 0.296], ["S", "8f", 0.0637, 0.1642, 0.2521]]}}, "measured": ["The calculation began from the structure of COD 1566786 (Cheng et al., Chemical Science, 2022, doi:10.1039/D2SC00099G)."], "notes_on_the_results": {"notes": ["Relaxed Sr₂ZnSn₂OS₆: space group P-42_1m, 24 atoms in the primitive cell, 25.31 Å³ per atom, 3.75 g/cm³", "Neighbours: Sr has 1 O at 2.76 Å and 7 S at 3.13 to 3.18 Å. Zn has 4 S at 2.35 Å [ZnS₄ tetrahedron, angles 92 to 119°]. Sn has 1 O at 2.08 Å and 3 S (1 at 2.37 and 2 at 2.42 Å) [SnOS₃ tetrahedron, angles 97 to 119°]. O has 2 Sn at 2.08 Å (126° apart) and 2 Sr at 2.76 Å. S1 has 1 Sn at 2.37 Å and 3 Sr (1 at 3.13 and 2 at 3.14 Å). S2 has 1 Zn at 2.35 Å, 1 Sn at 2.42 Å (Zn–S–Sn 107°) and 2 Sr at 3.16 and 3.18 Å. The shortest Sn–Sn distance is 3.71 Å, Zn–Sn 3.82 Å and Sr–Sn 3.90 Å.", "Formation energy: −1.292 eV per atom, from fcc Sr (space group Fm-3m), hcp Zn (space group P6_3/mmc), grey Sn (space group Fd-3m), O₂ molecules and orthorhombic S₈ (space group Fddd).", "Magnetism: no moments survive from a start with parallel spins.", "Band gap (rVV10): 1.66 eV, indirect, from M to Γ. The least direct gap is 1.69 eV, at Γ."]}, "run_times": {"this_calculation": ["The learned potential PET-MAD, first guess at the structure, which DFT may not use (24 atoms): 14 s on 4 vCPUs (AMD EPYC).", "VASP, rVV10 single point, 2 runs (24 atoms): 2.2 min (8 k-points, spin-polarised, light settings) and 2.2 min (45 k-points) on 32 vCPUs (AMD EPYC).", "The learned potential PET-OMat, finite-difference Hessian to precondition DFT's relaxation (24 atoms): 10 s on 4 vCPUs (AMD EPYC).", "VASP, rVV10 relaxation (24 atoms, 8 k-points, 4 steps): 5.7 min on 32 vCPUs (AMD EPYC).", "VASP, rVV10 single point with band energies (24 atoms, 16 k-points, bands at 50 k-points): 15 min on 32 vCPUs (AMD EPYC).", "Together these used 13 vCPU-hours."]}}